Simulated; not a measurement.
{"formula": "CdCr2Se4", "space_group": "Fd-3m", "property": "each d shell's own U and V, and the gap and moments with them", "method": {"name": "linear response for U and V, starting from the crystal as relaxed in r²SCAN", "program": "dft", "settings": {"element": "Cr"}, "run_in": "PBEsol+U+V", "as_run": ["The DFT code calculated U and V by linear response in PBEsol, in the ground state's magnetic order and with no atom moved, and repeated that until they were self-consistent."], "by_quantity": ["band gap, spin moment of Cr: PBEsol with its own U and V"], "in_general": "U, the repulsion within a d shell, and V, that with the ligands' p shells, come from their occupations' response to shifted levels, self-consistently in PBEsol, on the ground state's structure and magnetic order. A U belongs to its functional and orbitals, here the 2+ ions'. Gaps missed measured ones by 0.7 eV on average. A 3d oxide's valence top can be falsely O p, as in LiCoO₂. The DFT code calculates the states, their responses and each U and V. Our own scripts take means, gaps and orbitals' shares from its outputs, and the middle of any V that it gives only as a range.", "caveats": ["U and V are calculated, but the orbitals on which they act were chosen here partly for giving gaps nearer to some measured ones, perhaps including this crystal's."]}, "notes": ["The DFT code calculated U and V by linear response in PBEsol, in the ground state's magnetic order and with no atom moved, and repeated that until they were self-consistent."], "values": {"mean_U_by_linear_response_in_eV": 6.76, "mean_V_to_the_ligands_by_linear_response_in_eV": 0.47, "band_gap_by_PBEsol+U+V_in_eV": 0.12, "largest_moment_of_an_atom_by_PBEsol+U+V_in_μB": 3.34, "d_share_of_the_valence-band_top_by_PBEsol+U+V_in_%": 0}, "structure": {"origin_choice": 2, "cell": {"a": 10.81}, "sites": [["Cd", "8a", 0.125, 0.125, 0.125], ["Cr", "16d", 0.5, 0.5, 0.5], ["Se", "32e", 0.2646, 0.2646, 0.2646]], "relaxed_in": "r²SCAN", "starting_structure": "a measured one from the Crystallography Open Database"}, "notes_on_the_results": {"notes": ["U: Cr 6.76 eV. V: Cr–Se 0.47 eV at 2.55 Å.", "Raising the d levels of one Cr atom drives electrons out of its shell at 0.399 per eV with the potential held, and at 0.112 once the other electrons have responded. U is roughly the difference of those two rates' reciprocals.", "Occupations of the natural d orbitals, out of 1: Cr, 4.37 electrons, majority 0.98 × 3, 0.54 × 2 and minority 0.14 × 2, 0.02 × 3.", "Band gap: U and V give 0.12 eV, the same U alone gives none, and plain PBEsol gives 0.29 eV. A U lowers any orbital that bonding has more than half filled, even a formally empty one, and so can narrow a gap.", "Moments within atomic spheres, with U and V, with the same U alone and with neither, in turn: Cr 3.34, 3.43 and 2.86 μB.", "Within 0.3 eV of the k-mesh's band edges, the valence band is 96% Se p, and the conduction band 59% Cr d, 21% Se p and 21% other orbitals. Here d is counted on the 2+ ions' orbitals, and the other orbitals are all the rest, such as s bands and the other cations' empty shells.", "The valence band's top has the majority spin, by 0.21 eV, and the conduction band's bottom has the majority spin, by 1.07 eV."]}, "run_times": {"this_calculation": ["PBEsol+U+V self-consistent Hubbard parameters by DFPT with ground states and bands (14 atoms, 2×2×2 k-mesh, 4-point q-mesh, spin-polarised): 6.6 min on 32 vCPUs (Intel Xeon)."]}}